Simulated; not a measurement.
{"formula": "K4AgNp3O12", "space_group": "Im-3m", "property": "relaxed structure and formation energy", "method": {"name": "r²SCAN", "program": "dft", "known_error": "On compounds of Pa to Cm in our tests, with or without rVV10, it missed over 50 measured formation enthalpies by 0.07 to 0.08 eV per atom and 147 volumes by 2.2% on average."}, "notes": ["A learned potential took the relaxation's first steps, and DFT finished it. No distortion of lower symmetry was looked for, except any that an order of spins or orbitals brings, so the crystal may be unstable against one.", "The values with spin–orbit coupling rest on a further run, with no atom moved and the spins started along c. All the others leave it out. With Pa to Cm we haven't tested the coupling's effect on the formation energy against measurement, and it can differ much between functionals and between programs.", "The hull is built from a list of measured and predicted phases of these elements, in the same method. Most of those were relaxed by a learned potential and then loosely by DFT, which in a few left the potential's cell as it was.", "In our tests the cohesive energies of 22 transition metals missed by 0.4 eV per atom on average, and a compound carries its elements' errors in proportion.", "In our tests the cohesive energies of Th to Cm missed by up to 1 eV per atom.", "A label such as O1 counts that element's sites, in the structure's order.", "The formation energy is relative to bcc K, fcc Ag, α-Np and O₂ molecules.", "Our list of phases has no other structure of this formula, so none was compared.", "A partly filled 5f shell has several states in r²SCAN, and a calculation can end in one that is up to 0.1 eV per atom above the lowest, with another gap and another ranking of the magnetic orders.", "The moments on neptunium are the spins alone, without the orbital moment, which opposes the spin and is usually as large or larger. The real moments on neptunium, and their order, may be quite different, or they may vanish.", "Neptunium has no stable isotope, so this crystal is radioactive.", "Its two gaps alone don't show whether spin–orbit coupling has inverted the bands.", "With spin–orbit coupling a gap in r²SCAN is usually too narrow, unless the bands are inverted, so it needn't be nearer the real one than the gap without.", "r²SCAN can choose the wrong magnetic order, or give one to a crystal that really has none."], "caution": "Some of these results are doubtful; see the notes after them.", "values": {"formation_energy_eV_per_atom": -2.556, "energy_above_hull_meV_per_atom": 5, "cohesive_energy_eV_per_atom": 5.23, "band_gap_eV": 0.53, "density_g_per_cm3": 6.15, "volume_Å3_per_atom": 15.76, "magnetic_order": "antiferromagnetic", "kind_of_order_is_decided_in_this_method": true, "net_moment_μB_per_formula_unit": 0.0, "formation_energy_with_spin_orbit_eV_per_atom": -2.594, "band_gap_with_spin_orbit_eV": 0.35, "dimensions_of_bonding": 3, "is_polar": false, "nearest_neighbours_Å": {"Np–O": 1.87, "Ag–O": 2.41, "K–O": 3.03}, "neighbours": {"K": "12 O (6 at 3.03 and 6 at 3.04 Å) [KO₁₂ cuboctahedron]", "Ag": "6 O at 2.41 Å [AgO₆ octahedron]", "Np": "6 O (2 at 1.87 and 4 at 2.14 Å, the nearest two 180° apart) [NpO₆ octahedron, uneven bonds]", "O1": "2 Np at 2.14 Å (180° apart) and 4 K at 3.03 Å", "O2": "1 Np at 1.87 Å, 1 Ag at 2.41 Å and 4 K at 3.04 Å"}, "shortest_distances_of_other_pairs_Å": {"K–Ag": 3.71, "K–Np": 3.71}, "lowest_mixture_of_other_formulas": [{"formula": "K2Np2O7", "space_group": "Imma", "share_of_atoms": 0.55, "formation_energy_eV_per_atom": -2.895, "structure_is_from": "Alexandria"}, {"formula": "K2NpO4", "space_group": "I4/mmm", "share_of_atoms": 0.35, "formation_energy_eV_per_atom": -2.722, "structure_is_from": "the Materials Project"}, {"formula": "AgO", "space_group": "P2_1/c", "share_of_atoms": 0.1, "formation_energy_eV_per_atom": -0.156, "structure_is_from": "the Materials Project"}], "energy_above_that_mixture_meV_per_atom": 5}, "structure": {"cell": {"a": 8.574}, "sites": [["K", "8c", 0.25, 0.25, 0.25], ["Ag", "2a", 0, 0, 0], ["Np", "6b", 0, 0.5, 0.5], ["O", "12d", 0.25, 0, 0.5], ["O", "12e", 0.2814, 0, 0]], "relaxed_in": "r²SCAN", "before_relaxation": {"source": "a calculated one from the Alexandria database", "space_group": "Im-3m", "cell": {"a": 8.656}, "sites": [["K", "8c", 0.25, 0.25, 0.25], ["Ag", "2a", 0, 0, 0], ["Np", "6b", 0, 0.5, 0.5], ["O", "12d", 0.25, 0, 0.5], ["O", "12e", 0.2811, 0, 0]]}}, "notes_on_the_results": {"notes": ["Through its 6 O, Ag shares corners with 6 Np. Through its 6 O, Np shares corners with 2 Ag and 4 Np (Np–O–Np 180°). That count leaves out K.", "The relaxed crystal is itself among the listed phases, one from Alexandria.", "The starting structure's symmetry leaves electrons in a partly filled degenerate level, so strains that split it were tried too, and led to this state.", "Spin–orbit coupling, which the search of orders leaves out, splits an f shell's levels by itself, so the real crystal may gain nothing by distorting.", "A distortion to a lower symmetry shifts atoms by up to 0.06 Å, which is averaged out in the structure that is given. Before that averaging, 1/3 of Np has 6 O (2 at 1.87 and 4 at 2.09 Å) and 2/3 has 6 O (2 at 1.88, 2 at 2.14 and 2 at 2.20 Å).", "Whether the band gap is direct is left open, since the calculated cell is nearly 4 copies of a smaller one, whose bands it folds together. r²SCAN puts the filled 5f levels of neptunium too high and the empty ones too low, so the real gap may be much wider than r²SCAN's, as it was by 1.5 to 2 eV in our tests of three dioxides."]}, "run_times": {"relaxation_and_ground_state": ["The learned potential PET-OMat, first guess at the structure, which DFT may not use (20 atoms): 11 s on 4 vCPUs (Intel Xeon).", "r²SCAN single point, 14 runs (20 atoms): from 26 s (5×5×5 k-mesh, light settings) to 2.8 min (4×4×4 k-mesh, spin-polarised, light settings) on 4 vCPUs (Intel Xeon), summing to 18 min.", "r²SCAN single point, 28 runs (spin-polarised): from 14 s (20 atoms, 5×5×5 k-mesh) to 3.9 min (20 atoms, 5×5×5 k-mesh, light settings) on 16 vCPUs, summing to 38 min.", "r²SCAN relaxation, 3 runs (20 atoms, 5×5×5 k-mesh, spin-polarised): from 57 s (4 steps) to 5.2 min (12 steps) on 16 vCPUs, summing to 9.2 min.", "r²SCAN single point with band energies, 3 runs (20 atoms, spin-polarised): from 15 s (32 k-points, bands at 16 k-points) to 37 s (5×5×5 k-mesh, bands at 15 k-points) on 16 vCPUs, summing to 80 s.", "r²SCAN+SOC single point with band energies, 2 runs (20 atoms, 32 k-points): 93 s (bands at 16 k-points) and 9.3 min (with a search for the band edges over many further k-points) on 16 vCPUs.", "Together these used 17 vCPU-hours."]}}